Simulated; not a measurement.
{"formula": "V5O9", "space_group": "P-1", "property": "the paramagnet's gap, local moments and mass enhancement, from its d electrons' repulsion", "method": {"name": "DFT+DMFT, starting from the crystal as relaxed in r²SCAN+U (U = 1 eV on V)", "program": "w2dynamics 1.1.5; Quantum ESPRESSO 7.5; TRIQS 4.0.2", "settings": {"double_counting": "following", "kelvin": 600, "anion_u": true}, "run_in": "PBEsol+DMFT at 600 K", "in_general": "Dynamical mean-field theory solves open d shells' density–density repulsion by quantum Monte Carlo, without magnetic order, spin–orbit coupling or correlations between atoms. It starts from DFT, with a fixed U lowering anions' p levels. U is from linear response (±0.5 eV), and J 70% of the atom's. Gaps are mostly within 1 eV of measurement (Fe₂O₃'s is nearly doubled), γ within about threefold. Some Mott insulators stay metallic. Its bands are r²SCAN's, or PBEsol's if that loop fails, lets a d count run away or loses a high spin. In our tests its gaps on r²SCAN's and PBEsol's bands differed by up to about 0.8 eV, either way. On r²SCAN's its γ was lower in 9 of 10 metals, typically by 15%, and so further below measurement in 8. On r²SCAN's bands over a third of the high-spin oxides of Mn, Fe and Co didn't settle, and so got no values. On PBEsol's, the fluoride MnF₂'s gap is 2 to 4 eV too narrow. Quantum ESPRESSO gives the bands and U. TRIQS gives the orbitals and lattice sums, and w2dynamics the Monte Carlo, which TRIQS repeats. Our own scripts run the loop, fit the self-energy, and derive gaps, masses and γ."}, "structure": {"cell": {"a": 5.5, "b": 6.962, "c": 8.405, "alpha": 70.55, "beta": 74.75, "gamma": 71.83}, "sites": [["V", "1a", 0, 0, 0], ["V", "1c", 0, 0.5, 0], ["V", "2i", 0.2659, 0.1832, 0.5754], ["V", "2i", 0.2781, 0.6776, 0.5833], ["V", "2i", 0.3599, 0.6634, 0.1962], ["V", "2i", 0.3594, 0.1449, 0.2125], ["O", "2i", 0.0281, 0.688, 0.756], ["O", "2i", 0.0636, 0.7022, 0.4194], ["O", "2i", 0.0907, 0.696, 0.0789], ["O", "2i", 0.2526, 0.9631, 0.136], ["O", "2i", 0.2873, 0.9961, 0.7942], ["O", "2i", 0.3113, 0.9643, 0.4647], ["O", "2i", 0.3718, 0.3498, 0.9772], ["O", "2i", 0.4087, 0.3488, 0.3269], ["O", "2i", 0.419, 0.3679, 0.633]], "relaxed_in": "r²SCAN+U (U = 1 eV on V)", "starting_structure": "a measured one from the Crystallography Open Database"}, "values": {"paramagnet's_state_by_DMFT_(insulator_semimetal_bad_metal_damped_metal_or_Fermi_liquid)": null, "paramagnet's_gap_by_DMFT_in_eV": null, "magnetic_ions'_share_of_the_states_at_the_poorer_edge_of_the_gap_by_DMFT_taken_as_0_if_there_is_no_gap_or_a_wide_band_sets_it_in_%": null, "mass_enhancement_by_DMFT": null, "electronic_heat_capacity_coefficient_γ_by_DMFT_per_formula_unit_in_mJ/(mol_K²)": null, "paramagnet's_largest_lasting_local_moment_along_one_axis_by_DMFT_in_μB": null, "largest_instantaneous_local_moment_along_one_axis_by_DMFT_in_μB": null}, "notes_on_the_results": {"notes": ["DFT+DMFT of the paramagnet at 600 K, by w2dynamics and TRIQS on Quantum ESPRESSO's PBEsol bands without spin. The p levels are lowered by a fixed U, from linear response in other compounds: 8 eV on O. The d shells have U from linear response and J at 70% of the free atom's: 5.9 and 0.64 eV for V1; 5.9 and 0.64 eV for V2; 6.0 and 0.64 eV for V3; 6.0 and 0.64 eV for V4; 6.0 and 0.64 eV for V5; 5.9 and 0.64 eV for V6. r²SCAN's bands were tried first, but the loop didn't settle in two runs. The same happens on PBEsol's. A first loop didn't settle, and this is a second with other random numbers.", "The loop did not settle: its occupations or self-energy were still changing after 48 iterations. That happens close to a Mott transition or a change of spin state, and in a lightly doped Mott insulator. The state and numbers below are only those of its last iterations, and don't count as results.", "The paramagnet is an insulator, with a gap of 0.7 eV, where the bands have none. In their nearest 0.5 eV, the main bodies of states are 1% V1 d, 22% V2 d, 1% V3 d, 1% V4 d, 41% V5 d and 12% V6 d on the filled side and 12% V1 d, 7% V2 d, 39% V3 d, 31% V4 d, 2% V5 d and 2% V6 d on the empty one.", "The sites of V have unlike valences. A gap between such sites probably comes out too wide here, as that of charge-ordered Fe₃O₄ does on PBEsol's bands, at 3.7 eV.", "The ground state has only 1.1 μB on V5 and 1.4 μB on V6, so its atoms were relaxed for a lower spin state than this one. Either may be wrong: the anions' U favours high spins, and on PBEsol's bands gives one to the low-spin LiCoO₂. Charge has moved from one kind of d shell to another, further than the density would allow if it were recalculated. So the numbers here are in doubt, and none counts as a result.", "V1's d shell holds 1.44 electrons with its share of the bonds (2.88 in the bands), and that number fluctuates by ±0.87. Electrons in each orbital, lowest level first (x and y lie about along the site's four shortest bonds): t₂g 0.22; t₂g 0.20; t₂g 0.21; eg (dz²) 0.39; eg (dx²−y²) 0.42.", "V1's moment is 1.14 μB at any instant, as a root mean square along one axis, and 0.00 μB of that lasts rather than being screened. Its d states peak at about +1.0 and +3.4 eV from the middle of the gap.", "V2's d shell holds 3.03 electrons with its share of the bonds (2.93 in the bands), and that number fluctuates by ±0.81. Electrons in each orbital, lowest level first: t₂g 1.03; t₂g 1.01; t₂g 0.27; eg 0.32; eg 0.41.", "V2's moment is 2.18 μB at any instant, as a root mean square along one axis, and 1.92 μB of that lasts rather than being screened. Its d states peak at about −6.0, −1.0, +1.7 and +3.7 eV from the middle of the gap.", "V3's d shell holds 1.54 electrons with its share of the bonds (2.89 in the bands), and that number fluctuates by ±0.88. Electrons in each orbital, lowest level first (x lies along a, and z at right angles to a and b): mixed 0.20; dxz 0.25; mixed 0.29; mixed 0.39; mixed 0.40.", "V3's moment is 1.18 μB at any instant, as a root mean square along one axis, and 0.04 μB of that lasts rather than being screened. Its d states peak at about +0.9 and +2.8 eV from the middle of the gap.", "V4's d shell holds 1.51 electrons with its share of the bonds (2.90 in the bands), and that number fluctuates by ±0.88. Electrons in each orbital, lowest level first: 0.17; 0.25; 0.31; 0.37; 0.41.", "V4's moment is 1.17 μB at any instant, as a root mean square along one axis, and 0.00 μB of that lasts rather than being screened. Its d states peak at about +0.9 and +3.1 eV from the middle of the gap.", "V5's d shell holds 3.90 electrons with its share of the bonds (2.89 in the bands), and that number fluctuates by ±0.79. Electrons in each orbital, lowest level first: t₂g 1.03; t₂g 1.06; t₂g 1.05; eg 0.39; eg 0.38.", "V5's moment is 2.96 μB at any instant, as a root mean square along one axis, and 2.78 μB of that lasts rather than being screened. Its d states peak at about −5.9, −1.2 and +2.3 eV from the middle of the gap.", "V6's d shell holds 3.82 electrons with its share of the bonds (2.93 in the bands), and that number fluctuates by ±0.76. Electrons in each orbital, lowest level first: t₂g 1.03; t₂g 1.04; t₂g 1.03; eg 0.34; eg 0.36.", "V6's moment is 2.98 μB at any instant, as a root mean square along one axis, and 2.83 μB of that lasts rather than being screened. Its d states peak at about −6.0, −1.3 and +2.2 eV from the middle of the gap. Peaks that lie over 1 eV away are rough, and may merge. A broad band may give none, though it holds many states. The gap is found from a self-energy that is continued from imaginary frequencies, so gaps that differ by under about 0.4 eV may differ only by noise."]}, "run_times": {"this_calculation": ["Quantum ESPRESSO, DFPT@PBEsol linear-response Hubbard U with its ground state (28 atoms, 6 perturbed atoms, coarse k- and q-meshes): 2.5 h on 16 vCPUs (AMD EPYC)."]}}